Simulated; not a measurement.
{"fragment": "SiH2CH3", "formula": "SiCH5", "covered_by": "CH3*, 8 in the cell, or 8.2 a nm²", "face": "CsCl-type RuSi(110)", "about": "Part of a network of reactions for the thermal atomic layer deposition of RuSi on itself. The slab was cut from the crystal at rev-vdW-DF2's lattice (a = 2.931 Å), and is 6.3 Å thick, with its lowest 50% of atoms held and Ru and Si outermost. In rev-vdW-DF2 it had the lowest surface energy of 8 endings of 5 low-index faces that aren't polar, each in its smallest cell, at chemical potentials midway between those of the film's equilibria with its two neighbouring solids. In rev-vdW-DF2's tests of this slab with Cl, CO and an adatom, a finer k-mesh than the energies' moved an energy of adsorption by up to 0.03 eV (1.5%), a wider cell (where the site was the same) by 0.02 eV (1.1%), and more held layers by 0.04 eV (2.2%), where the percentages are of those energies' mean size. The film is taken to be this form of the crystal, though it may grow in another, or be amorphous.", "method": "Plane-wave PAW DFT in our DFT code. rev-vdW-DF2 made the structures and vibrations, from starts that learned potentials proposed, and r²SCAN+rVV10, optB88-vdW and RPBE are single points on those structures. optB88-vdW is close kin to rev-vdW-DF2, so their agreement shows little. RPBE has no dispersion, so it binds large fragments too weakly, to the slab and to each other. A star marks what is adsorbed. Energies are electronic, with no zero-point energy unless they say so. PET-MAD ran with D3 dispersion. The slab is Ru32Si32, with its lowest 32 atoms held, in a cell of 0.97 nm² by 22.5 Å, with a dipole correction. Its k-mesh is 2×2 shifted for structures and 3×3 for energies, which are extrapolated from a Gaussian smearing of 0.2 eV. Each energy had a search for lower electronic states. rev-vdW-DF2's also tested for a magnet, and the other methods have spin only where it found one. In a bond or a structure the slab's atoms are marked (s) and the layer's (l), and z is from the slab's highest atom under the layer alone. Atoms count as bonded within 1.22 times the sum of their covalent radii plus 0.1 Å, and hollows of different stacking aren't told apart. Wavenumbers are with the slab held still, so by the reduced mass the stretch of a bond to one of its atoms is too low, by up to about half where that atom is much the lighter. The layer is held still too, so the stretch of a heavy atom's bond to one of its light atoms can be several times too low. The layer's copies are spectators, and whatever the equation names is added to them. Every structure has that same count, which stay whole on the slab but are arranged anew, and its energy is taken against the layer alone, as its own search arranged it, which needn't be the lowest way. What is added can squeeze the spectators into the rest of a small cell, which can cost more than on a wide face at this coverage. Only a metal atom that is added, bare or in a complex, may bond to spectators, and not if one of its ligands is their like. Any other bond to one counts as another species, and so as another step. Whether such a layer would form, or last at a process's temperature, isn't tested here.", "the_layer_alone_in_rev-vdW-DF2": {"copies_by_their_bonds": {"C to 1 Ru": 4, "C to 1 Si": 4}, "it_rebuilds_the_face": "It moves atoms of the slab by up to about 0.8 Å."}, "known_errors": ["Against 9 binding energies of H, O and small molecules on Ru, Rh and Ir, derived from measurements, the mean absolute error was 0.33 eV (29% of the mean size) in rev-vdW-DF2, 0.49 (43%) in r²SCAN+rVV10, 0.33 (29%) in optB88-vdW and 0.29 (25%) in RPBE. In rev-vdW-DF2, all of them were too strong. RPBE's error is mostly that of NH₃ and two alkanes, which it binds too weakly or not at all. In rev-vdW-DF2, 7 differences between them of over 0.2 eV (0.61 on average) were 25% off, and 100% had the right sign. So rev-vdW-DF2 missed our pass mark (0.2 eV and 25%, with differences under 50% off and 85% right in sign). Trends between faces are barely tested. No measured case had a halogen, a precursor or a large ligand, or was on Mo or a compound.", "That check is of clean faces. Among spectators only two values were checked, water's binding among O on Ru and CO's barrier to burning among O on Rh (with 0.44 of a layer, against the measured 0.5), and the mean absolute error was 0.18 eV (20% of the mean size) in rev-vdW-DF2, 0.33 (37%) in r²SCAN+rVV10, 0.18 (21%) in optB88-vdW and 0.27 (30%) in RPBE. These are too few for a pass.", "A lower arrangement may exist. A fragment that is no step's reactant has seldom had such a start.", "Of 161 random states and tops on covered faces, a search twice as long from another seed found one lower by over 0.1 eV for 29 (18%), by 1.12 eV at most, and only a higher one for 25. It found one for 1 of the 2 that had none.", "In 14 random cases with no spin in the narrower cells, VASP's r²SCAN+rVV10 gave the saddles' heights over their two ends within 0.008 eV of this program's on average (1.0% of their mean size), and 0.04 eV at worst."], "search": "The learned potential PET-MAD relaxed 128 starts, and then 96 changes to the lowest. Some were set aside, as a spectator rose out of contact with the slab (20 starts); a spectator broke up (7 starts); it bonded to a spectator (3 starts); it broke up (3 starts); two spectators came within bonding distance (1 start). Another learned potential relaxed the lowest again. DFT relaxed 4 of the proposed structures.", "reaction": "CH4(g) + SiH4(g) → SiH2CH3* + 1.5 H2(g)", "its_energy_eV": {"covered": {"rev-vdW-DF2": -0.2, "r²SCAN+rVV10": -0.53, "optB88-vdW": -0.11, "RPBE": 1.25, "range": "1.78 eV, 341% of their mean size (0.42 eV without RPBE)", "signs": "differ, but only by RPBE's"}, "clean": {"rev-vdW-DF2": -1.16, "r²SCAN+rVV10": -1.26, "optB88-vdW": -1.04, "RPBE": -0.43}}, "rise_from_the_clean_face_eV": {"rev-vdW-DF2": 0.96, "r²SCAN+rVV10": 0.72, "optB88-vdW": 0.93, "RPBE": 1.68, "range": "0.96 eV, 90% of their mean size (0.24 eV without RPBE)", "signs": "agree"}, "in_rev-vdW-DF2": {"bonded": "Si to 2 Ru and 2 Si; H to 1 Ru (×2)", "bonded_on_the_clean_face": "Si to 2 Ru; H to 1 Ru", "bonds_to_the_slab_Å": {"Si5–Si(s)": [2.29, 2.92], "Si5–Ru(s)": [2.4, 2.4], "H6–Ru(s)": [1.66], "H7–Ru(s)": [1.66]}, "own_bonds_Å": {"C1–H2": 1.1, "C1–H3": 1.1, "C1–H4": 1.1, "C1–Si5": 1.91, "Si5–H6": 1.83, "Si5–H7": 1.83}, "bader_charge_e": 0.19, "bader_charges_e": {"C1": -0.68, "H2": 0.02, "H3": 0.02, "H4": 0.02, "Si5": 1.42, "H6": -0.3, "H7": -0.3}, "work_function_eV": {"the_layer_alone": 4.51, "with_it": 4.04}, "wavenumbers_cm-1": "163 173 210 263 295 355 571 574 664 763 774 818 822 1236 1407 1408 1844 1848 2934 3013 3015", "to_the_nearest_spectators_Å": ["H7–H(l) 1.96", "H6–H(l) 1.96", "Si5–H(l) 2.52"], "structure_Å": "C1 0.00 0.00 2.58; H2 0.15 0.98 3.06; H3 0.88 -0.62 2.78; H4 -0.87 -0.47 3.06; Si5 -0.28 0.20 0.70; H6 -0.06 2.01 0.88; H7 -1.91 -0.61 0.88; Si(s) 1.09 -0.77 -0.86; Si(s) -2.63 1.86 0.18; Ru(s) -0.36 2.10 -0.76; Ru(s) -2.10 -0.36 -0.76; H(l) -2.57 -2.21 1.80; H(l) 1.23 3.16 1.80; H(l) -0.33 -2.15 1.59"}, "notes_on_the_results": {"doubts": ["SiH2CH3*, with the layer, moves an atom of the slab by about 1.0 Å, so it doesn't simply lie on the face as that was cut."]}, "run_times": ["a search for a fragment's layers with the learned potential PET-MAD (120 atoms): 3,605 s on 16 vCPUs (AMD EPYC).", "anneals by molecular dynamics, and relaxations with a learned potential, and not DFT (96 atoms): 115 s on one shared H100.", "relaxations with a learned potential, and not DFT, 2 runs (96 to 103 atoms): 2 s each on one shared H100.", "rev-vdW-DF2 relaxation of a slab in our DFT code, 9 runs (96 to 103 atoms): 44 to 164 s each on 16 vCPUs (AMD EPYC, Intel Xeon).", "rev-vdW-DF2 single point on a slab in our DFT code, with a search for lower electronic states, 4 runs (96 to 103 atoms): 24 to 399 s each on 16 vCPUs (AMD EPYC, Intel Xeon).", "a search for a fragment's poses with the learned potential PET-MAD (71 atoms): 191 s on 16 vCPUs (AMD EPYC).", "a search for a fragment's poses among spectators with the learned potential PET-MAD (103 atoms): 701 s on 16 vCPUs (Intel Xeon).", "r²SCAN+rVV10 single point on a slab in our DFT code, with a search for lower electronic states, 2 runs (96 to 103 atoms): 106 to 147 s each on 16 vCPUs (AMD EPYC, Intel Xeon).", "optB88-vdW single point on a slab in our DFT code, with a search for lower electronic states, 2 runs (96 to 103 atoms): 36 to 43 s each on 16 vCPUs (AMD EPYC).", "RPBE single point on a slab in our DFT code, with a search for lower electronic states, 2 runs (96 to 103 atoms): 34 to 49 s each on 16 vCPUs (AMD EPYC, Intel Xeon).", "rev-vdW-DF2 force constants of an adsorbate by finite differences in our DFT code, 2 runs (103 atoms): 448 to 570 s each on 16 vCPUs (Intel Xeon)."]}